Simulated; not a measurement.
{"formula": "Nb5Pd4Pt", "space_group": "P4/mmm", "property": "Bader charges", "method": {"name": "r²SCAN, with Bader's analysis of the density", "program": "our DFT code", "known_error": "In our tests on over 100 crystals, our DFT code's and VASP's mean charges of an element differed by 0.01 e in the median, and by about 0.3 e at most, in perchlorates, where our DFT code's match a calculation with all the electrons."}, "notes": ["Sites are numbered by element in the order of the structure's list, and are given only where an element's atoms differ by 0.05 e or more.", "A Bader charge is not an oxidation state: in a salt it's usually smaller, and in an alloy it also counts how the atoms share the space.", "Our own script averages the atoms' charges, and gives any maximum of the density on a bond between two like atoms of a non-metal or metalloid to those atoms.", "Electrons between the atoms, as in an electride, count as an atom's unless the density has a maximum there.", "The values leave out spin–orbit coupling."], "values": {"mean_charges_e": {"Nb": 0.95, "Pd": -0.91, "Pt": -1.11}, "charges_of_unlike_sites_e": {"Nb1": 0.9, "Nb2": 0.9, "Nb3": 1.02}, "mean_basin_volumes_Å3": {"Nb": 14.2, "Pd": 17.8, "Pt": 18.9}}, "structure": {"cell": {"a": 2.798, "c": 20.576}, "sites": [["Nb", "1a", 0, 0, 0], ["Nb", "2g", 0, 0, 0.1999], ["Nb", "2g", 0, 0, 0.4001], ["Pd", "2h", 0.5, 0.5, 0.0999], ["Pd", "2h", 0.5, 0.5, 0.3001], ["Pt", "1d", 0.5, 0.5, 0.5]], "relaxed_in": "r²SCAN", "starting_structure": "a calculated one from the Alexandria database"}, "ground_state": {"method": "r²SCAN", "program": "our DFT code", "energy_above_hull_meV_per_atom": 60, "magnetic_order": "none"}, "run_times": {"this_property": ["Our DFT code, r²SCAN single point with Bader charges (10 atoms, 676 k-points): 29 s on 4 vCPUs (AMD EPYC)."]}}